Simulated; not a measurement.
{"formula": "ErPO4", "space_group": "I4_1/amd", "property": "electric field gradients and quadrupole couplings", "method": {"name": "r²SCAN", "program": "our DFT code", "known_error": "In our tests on 74 crystals, 83 quadrupole couplings of various elements lay typically 10% from the measured ones, and within 25% four times in five, though small ones can be far off."}, "notes": ["The gradients are for atoms at rest. Vzz is the tensor's principal value of largest size. A coupling is the size of eQVzz/h, for the isotope's tabulated quadrupole moment Q (Stone, IAEA, INDC(NDS)-0833, 2021).", "Any hyperfine field from the 4f moments of Er is left out.", "The remaining notes are on the crystal's structure and ground state.", "Er is calculated as trivalent, with its 4f electrons held in the core, so their moment and levels are left out. Its PAW file is pslibrary's, regenerated with an added f projector that was set by agreement with VASP.", "The gap in r²SCAN is usually too narrow, but the 4f levels that are left out, above all Pr's and Tb's, can really lie inside a wide gap, and make the real one narrower still."], "caution": "The crystal's structure or ground state is in some doubt; see the notes after the results.", "structure": {"origin_choice": 2, "cell": {"a": 6.835, "c": 5.971}, "sites": [["Er", "4a", 0, 0.75, 0.125], ["P", "4b", 0, 0.25, 0.375], ["O", "16h", 0, 0.0741, 0.2138]], "relaxed_in": "r²SCAN", "starting_structure": "a measured one from the Crystallography Open Database"}, "values": {"sites": {"Er": {"Vzz_1e21_V_per_m2": null}, "P": {"Vzz_1e21_V_per_m2": -0.89, "asymmetry": 0.0}, "O": {"Vzz_1e21_V_per_m2": 9.02, "asymmetry": 0.15, "Vzz_axis": "towards a neighbouring P", "isotope": "17O", "quadrupole_coupling_size_MHz": 5.58, "highest_NQR_line_MHz": 1.67}}}, "ground_state": {"method": "r²SCAN", "program": "our DFT code", "energy_above_hull_meV_per_atom": 0, "magnetic_order_without_4f_moments": "none"}, "notes_on_the_results": {"notes": ["In 10²¹ V/m², Vzz comes out as −4.55 (asymmetry 0.00) at Er. That isn't given as a value, since the 4f electrons are frozen as a round shell, which leaves out their own gradient.", "Among the atoms of O, Vzz lies along 4 different directions.", "By Löwdin's projections, O's p orbital along the axis of Vzz holds 1.55 electrons, and the two across it 1.77 each on average. These counts move charge from anions to cations, so they compare only between sites with like neighbours, and to about 0.03 electron. In our tests such counts followed large changes of a gradient, but not always those of about 10%.", "The remaining notes are on the crystal's structure and ground state.", "Learned potentials relaxed some other structures of this formula and put them higher, and DFT didn't calculate them, so one may still be lower."]}, "run_times": {"this_property": ["Our DFT code, r²SCAN single point with electric field gradients (12 atoms, 256 k-points): 8 s on 4 vCPUs (AMD EPYC).", "Our DFT code, r²SCAN single point (12 atoms, 256 k-points): 9 s on 4 vCPUs (AMD EPYC).", "Together these used 68 vCPU-seconds."]}}